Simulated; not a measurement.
{"formula": "Sr2(NO3)(OH)3", "space_group": "P-62m", "property": "point defect", "of": {"defect": "Ba on Sr's site"}, "method": {"name": "r²SCAN supercell at one k-point, searched from several starting structures in PBEsol, corrected for its size, and set against HSE06's band edges", "program": "VASP 6.6.1, with our DFT code for the band edges and the permittivity, and pydefect 0.10.1 for the correction"}, "notes": ["Charges from +2 to −2 were calculated, in a supercell of 72 atoms whose images lie 9.7 Å apart. There, at one mean-value k-point, away from Γ, VASP relaxed 17 defect structures with PBEsol, and then, with r²SCAN, the best at each charge that the defect held. A relaxation stops, often at its first step in the second functional, once it is predicted to gain under 4 meV more in the first or 8 meV in the second, and that gain is counted. One that runs out of steps may have up to 50 meV left. The size correction (after Kumagai and Oba) uses a static permittivity of 7.8 to 8.8 by axis.", "An electron that might trap itself beside it wasn't sought. Only the nearest neighbours are listed, so longer bonds may be left out. HSE06 often makes so wide a gap too narrow, by a few tenths of an eV or, in the widest, by over 2 eV, so levels may lie further from one edge or both than is given, and one just inside the true gap may be missed. The edges' error also passes into the formation energies of charged states, and of those with a shallow or localised carrier.", "The remaining notes are on the crystal's structure and ground state.", "The gap in r²SCAN is typically 20 to 30% too narrow, by our tests."], "caution": "Some of these results are doubtful; see the notes after them.", "structure": {"cell": {"a": 6.596, "c": 3.555}, "sites": [["Sr", "2c", "1/3", "2/3", 0], ["N", "1a", 0, 0, 0], ["H", "3g", 0.3082, 0, 0.5], ["O", "3f", 0.8102, 0, 0], ["O", "3g", 0.4543, 0, 0.5]], "relaxed_in": "r²SCAN", "starting_structure": "a measured one from the Crystallography Open Database"}, "values": {"host_band_gap_eV": 4.74, "stable_charges": [0], "transition_levels": [], "formation_energy_with_fermi_level_at_valence_band_top_eV": {"0": 0.37}, "formation_energy_with_fermi_level_in_mid_gap_eV": 0.37, "growth_for_these_energies": {"chemical_potentials_from_elements_at_0_K_eV": {"Ba": -5.18, "Sr": -5.34}, "in_equilibrium_with": ["N₂ gas at 1000 K and 1 bar", "solid Sr(OH)₂ from the Materials Project", "solid SrO from the Materials Project", "solid Ba₂(NO₃)(OH)₃"]}}, "ground_state": {"method": "r²SCAN", "program": "our DFT code", "energy_above_hull_meV_per_atom": 0, "magnetic_order": "none"}, "notes_on_the_results": {"notes": ["Aligned by the mean electrostatic potential, HSE06's valence-band top lies 0.85 eV below r²SCAN's, and its conduction-band bottom 0.59 eV above r²SCAN's, whose gap is 3.30 eV with the supercell's settings. Unless it is said below, a deep level stays put while those edges move, so its depth changes by that edge's shift.", "At a charge of 0, it has 9 O at 2.72 to 2.85 Å and 6 H at 3.00 to 3.03 Å, where Sr had 9 O at 2.62 to 2.80 Å and 6 H at 2.90 Å. At a charge of +1 the defect has the localised hole. 79% of its orbital is on one O, with 11% on another O nearby. The first O's bond to H, of 0.97 Å, lengthens by 0.02 Å, and its 4 bonds to Sr, of 2.62 Å, lengthen by between 0.11 and 0.27 Å. The O moves 0.28 Å relative to those neighbours.", "By these energies the crystal can't form from H₂, N₂ and O₂ at 1000 K and 1 bar (−0.71 eV for H, −1.03 eV for N and −1.10 eV for O), so the growth that needs the least of those gases is taken, whether or not it is the best.", "The following capture's numbers are only for information, and aren't settled, since the energy of one of its two charges isn't. At a charge of +1 the defect can capture an electron from the conduction-band bottom, which frees 3.79 eV. The atoms then move, by 4.7 amu^½ Å in mass-weighted distance, and give 1.62 eV to phonons, so the emission peaks at 2.17 eV. Of that relaxation, 0.48 eV is the correction for the cell's size, mostly for the ions' polarisation beyond it. The motion and its forces are only those within the cell. By the forces that set off that motion, the phonons' mean energy is 74 meV, and so the Huang–Rhys factor is 22. That makes the band 0.82 eV wide at half its height in the cold, and 0.86 eV at 300 K. The two states' parabolas cross 0.73 eV up, which is the classical barrier to capture without light. Any error in HSE06's gap passes into these energies.", "A hole traps itself beside it by 0.96 eV, and in the perfect crystal by 0.91 eV, so the defect hardly binds it, and the energy and levels at a charge of +1 aren't counted.", "These numbers aren't settled, and are only for information. With the Fermi level at the valence-band top, the formation energy came out at −0.58 eV at a charge of +1. A localised carrier's energy is from an orbital of the distorted cell without it, and moves with its band edge from r²SCAN to HSE06. Counted from the valence-band top, the runs put the level (+1/0) at 0.96 eV."], "on_the_method": {"known_error": "This sort of defect wasn't checked systematically, but donors' levels deeper than 0.1 eV were 0.4 eV from measured ones on average, and anion vacancies' 0.6 eV; formation energies were 0.5 eV off for Schottky and Frenkel pairs, nearly all in halides, and a like calculation of neutral oxygen vacancies was 0.8 eV off."}}, "run_times": {"this_property": ["Our DFT code, r²SCAN single point (12 atoms, 112 k-points): 6 s on 4 vCPUs (AMD EPYC).", "Our DFT code, HSE06 single point with band energies (12 atoms, 54 k-points, bands at 2 k-points): 23 s on 16 vCPUs (AMD EPYC).", "Our DFT code, r²SCAN single point with band energies (12 atoms, 200 k-points, bands at 4 k-points): 7 s on 4 vCPUs (AMD EPYC).", "Our DFT code, r²SCAN DFPT Γ-point phonons, permittivity and Born charges with their ground state (12 atoms, 112 k-points, further k-points of its own for the field's response): 17 s on 16 vCPUs (AMD EPYC).", "pydefect, finite-size charge corrections, 23 runs: 2 to 6 s each on 4 vCPUs, summing to 67 s.", "Its runs, timed or not, include those on the perfect crystal, and any on an element, but not those behind its hull of competing phases."]}}